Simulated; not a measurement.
{"formula": "LuNi2", "space_group": "Fd-3m", "property": "orbital make-up of the electronic states", "method": {"name": "r²SCAN, with Löwdin's projections of the states", "program": "our DFT code", "known_error": "In our tests on 61 crystals, our DFT code and VASP agreed within 0.05 eV on a centre and 1 point on a share nine times in ten, but another choice of orbitals often changes a share by 10 to 60% of itself, and typically moves a centre by 0.1 eV, or by 0.3 for an early metal's d and 0.7 for a metal's p."}, "notes": ["Our DFT code projects the states on free atoms' orbitals, made orthogonal by Löwdin's method, and our own script averages over energy, so counts and shares are approximate.", "A shell's centre is the mean energy of the middle 80% of its filled states, over all its element's atoms, and its marks are the means around their 10% and 90% points. Its count includes its share of the bonds, so a formally empty shell has one too.", "Energies are from the Fermi level, and states are counted down to −12 eV, or −17 for Lu 5d. A shell may have gaps between its marks, so its centre is a mean and needn't be a level. Weight in a distant band can pull a mark far out, and the centre too.", "Densities of states are of both spins, and are converged to about 5%, except beside narrow peaks and in dips. Those at the Fermi level are averaged over about 0.1 eV, so beside a steep edge they take in its tail.", "The rest of the states lies in shells that aren't named, such as most elements' outer s, or in no orbital, as between the atoms. Most metals' empty p shells aren't projected on, so their neighbours' counts and shares take in part of that weight.", "The d shell of Lu is wide enough to take in part of the neighbours' states, so its weight in the filled states and at the Fermi level can be too high.", "r²SCAN puts Lu's filled 4f levels too high, so their centre is too shallow.", "These states are calculated without spin–orbit coupling, which would split Lu 4f."], "caution": "The crystal's structure or ground state is in some doubt; see the notes after the results.", "values": {"filled_shells": {"Lu 5d": {"electrons_per_atom": 2.4, "centre_eV": -2.76, "lower_mark_eV": -4.9, "upper_mark_eV": -0.7}, "Lu 4f": {"electrons_per_atom": 14.0, "centre_eV": -4.66, "lower_mark_eV": -4.7, "upper_mark_eV": -4.6}, "Ni 3d": {"electrons_per_atom": 8.8, "centre_eV": -1.96, "lower_mark_eV": -3.4, "upper_mark_eV": -0.7}}, "states_at_the_fermi_level_per_eV_per_atom": 0.57, "mean_states_per_eV_per_atom_in_ranges_from_the_fermi_level": {"−1.5 to 0 eV": 1.56, "−0.3 to 0 eV": 0.72, "0 to 0.3 eV": 0.58, "0 to 1.5 eV": 0.6}, "shares_at_the_fermi_level_percent": {"Ni 3d": 58, "Lu 5d": 20, "the rest": 22}, "states_at_the_fermi_level_per_eV_per_atom_of_its_element": {"Lu 5d": 0.34, "Lu 4f": 0.004, "Ni 3d": 0.49}}, "structure": {"origin_choice": 2, "cell": {"a": 7.002}, "sites": [["Lu", "8a", 0.125, 0.125, 0.125], ["Ni", "16d", 0.5, 0.5, 0.5]], "relaxed_in": "r²SCAN", "starting_structure": "a measured one from the Crystallography Open Database"}, "ground_state": {"method": "r²SCAN", "program": "our DFT code", "energy_above_hull_meV_per_atom": 0, "magnetic_order": "none"}, "notes_on_the_results": {"notes": ["Within 1.5 eV of the Fermi level the density of states, per eV and atom and averaged over about 0.1 eV, is highest (3.42) at −1.15 eV. It stays above half of that from −1.33 to −1.02 eV. Within 1.5 eV of the Fermi level it is lowest (0.42) at +0.80 eV.", "The remaining notes are on the crystal's structure and ground state.", "Learned potentials relaxed some other structures of this formula and put them higher, and DFT didn't calculate them, so one may still be lower."]}, "run_times": {"this_property": ["Our DFT code, r²SCAN single point with density of states (6 atoms, 9×9×9 k-mesh, 16×16×16 k-mesh for the density of states): 24 s on 4 vCPUs (AMD EPYC)."]}}